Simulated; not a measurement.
{"fragment": "CH2CNH", "formula": "C2H3N", "face": "δ-Ni₂Si(100)", "about": "Part of a network of reactions for the thermal atomic layer deposition of Ni2Si on itself. The slab was cut from the crystal at rev-vdW-DF2's lattice (a = 5.016, b = 3.715, c = 7.040 Å), and is 6.9 Å thick, with its lowest 44% of atoms held and Ni outermost. In rev-vdW-DF2 it had the lowest surface energy, by only 1 to 3%, of 57 endings of 9 low-index faces that aren't polar, each in its smallest cell, at chemical potentials midway between those of the film's equilibria with its two neighbouring solids. In rev-vdW-DF2's tests of this slab with Cl, CO and an adatom, a finer k-mesh than the energies' moved an energy of adsorption by up to 0.007 eV (0.5%), a wider cell (where the site was the same) by 0.009 eV (0.7%), and more held layers by 0.07 eV (5.0%), where the percentages are of those energies' mean size. The film is taken to be this form of the crystal, though it may grow in another, or be amorphous.", "method": "Plane-wave PAW DFT. rev-vdW-DF2 made the structures and vibrations, from starts that learned potentials proposed, and r²SCAN+rVV10, optB88-vdW and RPBE are single points on those structures. optB88-vdW is close kin to rev-vdW-DF2, so their agreement shows little, and RPBE has no dispersion, so it binds large fragments too weakly. A star marks what is adsorbed. Each fragment is alone in its cell on a clean face, where a film that grows is crowded and rough. Energies are electronic, with no zero-point energy unless they say so. The slab is Ni48Si24, with its lowest 32 atoms held, in a cell of 1.05 nm² by 22.5 Å, with a dipole correction. Its k-mesh is 2×2 shifted for structures and 3×3 for energies, which are extrapolated from a Gaussian smearing of 0.2 eV. Each energy had a search for lower electronic states. rev-vdW-DF2's also tested for a magnet, and the other methods have spin only where it found one. Free molecules and solids were relaxed in rev-vdW-DF2 too, in cells and meshes of their own, and each method has one cutoff for them and the slab. Atoms count as bonded within 1.22 times the sum of their covalent radii plus 0.1 Å, and hollows of different stacking aren't told apart. Wavenumbers are with the slab held still, so by the reduced mass the stretch of a bond to one of its atoms is too low, by up to about half where that atom is much the lighter.", "search": "The learned potential PET-MAD relaxed 112 starts, which were made by docking it at random sites. It then tried 64 changes to the lowest. Another learned potential relaxed 144 more starts. DFT relaxed 5 of the proposed structures.", "known_errors": ["Against 9 binding energies of H, O and small molecules on Ru, Rh and Ir, derived from measurements, the mean absolute error was 0.33 eV (29% of the mean size) in rev-vdW-DF2, 0.49 (43%) in r²SCAN+rVV10, 0.33 (29%) in optB88-vdW and 0.29 (25%) in RPBE. In rev-vdW-DF2, all of them were too strong. RPBE's error is mostly that of NH₃ and two alkanes, which it binds too weakly or not at all. In rev-vdW-DF2, 7 differences between them of over 0.2 eV (0.61 on average) were 25% off, and 100% had the right sign. So rev-vdW-DF2 missed our pass mark (0.2 eV and 25%, with differences under 50% off and 85% right in sign). Trends between faces are barely tested. No measured case had a halogen, a precursor or a large ligand, or was on Mo or a compound.", "A random 75 early fragments were searched again, about three times as hard and from another seed. In rev-vdW-DF2 that found a state over 0.1 eV lower (3% of a mean formation energy) in 6 of them, by at most 0.8 eV. The larger ones among them had had about 50 to 65 starts on PET-MAD, where later ones have 112."], "adsorption_energy_eV": {"reaction": "CH2CNH(g) → CH2CNH*", "rev-vdW-DF2": -2.05, "r²SCAN+rVV10": -2.29, "optB88-vdW": -1.96, "RPBE": -1.22, "range": "1.07 eV, 57% of their mean size (0.33 eV without RPBE)", "signs": "agree"}, "formation_energy_eV": {"reaction": "2 CH4(g) + NH3(g) → CH2CNH* + 4 H2(g)", "rev-vdW-DF2": 2.26, "r²SCAN+rVV10": 2.48, "optB88-vdW": 2.27, "RPBE": 3.21, "range": "0.95 eV, 37% of their mean size (0.22 eV without RPBE)", "signs": "agree"}, "desorption": {"about": "Whole, by detailed balance with an ideal gas, assuming that every collision sticks with no barrier, on 15 sites a nm². It may react sooner. The adsorbate's atoms vibrate harmonically on a rigid slab, with imaginary modes and those under 50 cm⁻¹ raised to that, which understates the entropy of what is loosely bound.", "°C": [200, 300, 400], "rev-vdW-DF2_zero_point_change_on_adsorbing_eV": 0.08, "free_energy_of_adsorption_at_10_Pa_eV": {"rev-vdW-DF2": [-0.67, -0.39, -0.12], "r²SCAN+rVV10": [-0.91, -0.64, -0.37], "optB88-vdW": [-0.58, -0.3, -0.03], "RPBE": [0.16, 0.43, 0.71]}, "log10_rate_constant_per_s": {"rev-vdW-DF2": [-3.0, 0.6, 3.1], "r²SCAN+rVV10": [-5.6, -1.6, 1.3], "optB88-vdW": [-2.0, 1.4, 3.8], "RPBE": [5.8, 7.9, 9.3], "range": [11.4, 9.5, 8.0], "range_without_RPBE": [3.6, 3.0, 2.5]}}, "in_rev-vdW-DF2": {"bonded": "C to 1 Ni (×2); N to 1 Ni", "bonds_to_the_slab_Å": {"C1–Ni(s)": [2.04], "C4–Ni(s)": [1.88], "N5–Ni(s)": [1.94]}, "own_bonds_Å": {"C1–H2": 1.09, "C1–H3": 1.09, "C1–C4": 1.39, "C4–N5": 1.28, "N5–H6": 1.03}, "bader_charge_e": -0.23, "bader_charges_e": {"C1": -0.08, "H2": 0.07, "H3": 0.07, "C4": 0.48, "N5": -1.15, "H6": 0.38}, "work_function_eV": {"clean": 4.95, "with_it": 4.22}, "d_band_centre_of_the_bonded_atoms_when_clean_eV": -1.33, "largest_move_of_a_slab_atom_Å": 0.32, "wavenumbers_cm-1": "100 141 231 329 355 371 542 566 721 788 957 995 1207 1372 1720 3013 3095 3318", "poses_and_their_eV_above_it_on_the_structures_mesh": [["C to 1 Ni (×2); N to 1 Ni", 0.0], ["C to 1 Ni; C to 1 Ni and 1 Si; N to 1 Ni and 1 Si", 0.15], ["C to 1 Ni (×2); N to 1 Si", 0.24], ["C to 1 Ni; C to 2 Ni; N to 2 Ni", 0.36], ["C to 1 Si; C to 1 Ni; N to 1 Ni", 0.39]], "structure_Å": "C1 0.00 0.00 2.15; H2 0.95 0.37 2.55; H3 -0.34 -0.98 2.51; C4 -0.91 0.89 1.60; N5 -1.85 1.76 1.69; H6 -2.16 1.97 2.65; Ni(s) -0.03 0.13 0.11; Ni(s) -2.58 2.55 0.08"}, "run_times": ["a search for a fragment's poses with the learned potential PET-MAD (78 atoms): 441 s on 16 vCPUs (AMD EPYC).", "relaxations with a learned potential, and not DFT (78 atoms): 30 s on one shared H100.", "rev-vdW-DF2 relaxation of a slab, 6 runs (72 to 78 atoms): 23 to 512 s each on 16 vCPUs (AMD EPYC, Intel Xeon).", "rev-vdW-DF2 single point on a slab, with a search for lower electronic states, 3 runs (72 to 78 atoms): 21 to 205 s each on 16 vCPUs (AMD EPYC).", "r²SCAN+rVV10 single point on a slab, with a search for lower electronic states, 2 runs (72 to 78 atoms): 89 to 158 s each on 16 vCPUs (AMD EPYC).", "optB88-vdW single point on a slab, with a search for lower electronic states, 2 runs (72 to 78 atoms): 32 to 49 s each on 16 vCPUs (AMD EPYC).", "RPBE single point on a slab, with a search for lower electronic states, 2 runs (72 to 78 atoms): 26 to 48 s each on 16 vCPUs (AMD EPYC).", "rev-vdW-DF2 force constants of an adsorbate by finite differences in the DFT code (78 atoms): 617 s on 16 vCPUs (Intel Xeon)."]}